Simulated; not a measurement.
{"formula": "EuMnH5", "space_group": "Pnma", "property": "relaxed structure and formation energy", "method": {"name": "r²SCAN", "program": "dft", "known_error": "On magnetic metals in our tests, it missed measured formation enthalpies by 0.08 eV per atom and volumes by 2% on average. Its competing phases and elements may have used any of our builds. Put on one zero, their energies agreed within 0.13 meV per atom in nine of ten, but about one magnetic run in fifty ended in another state."}, "notes": ["A learned potential took the relaxation's first steps, and DFT finished it. No distortion of lower symmetry was looked for, except any that an order of spins or orbitals brings, so the crystal may be unstable against one.", "The hull is built from a list of measured and predicted phases of these elements, in the same method. Most of those were relaxed by a learned potential and then loosely by DFT, which in a few left the potential's cell as it was.", "In our tests the cohesive energies of 22 transition metals missed by 0.4 eV per atom on average, and a compound carries its elements' errors in proportion.", "The states at the Fermi level are averaged over about 0.1 eV.", "The formation energy leaves out zero-point energy, which matters with so much hydrogen.", "A label such as H1 counts that element's sites, in the structure's order.", "Our list of phases has no other structure of this formula, so none was compared.", "r²SCAN can make the volume of a compound of divalent Eu 5% too small.", "r²SCAN can give a metal moments that are too large, or that the real one lacks, and can choose the wrong order."], "caution": "Some of these results are doubtful; see the notes after them.", "values": {"formation_energy_eV_per_atom": -0.364, "energy_above_hull_meV_per_atom": 0, "cohesive_energy_eV_per_atom": 2.81, "band_gap_eV": 0.0, "states_at_fermi_level_per_eV_per_atom": 0.14, "unenhanced_sommerfeld_coefficient_mJ_per_K2_per_mol_of_atoms": 0.33, "density_g_per_cm3": 5.8, "volume_Å3_per_atom": 8.66, "magnetic_order": "ferrimagnetic", "kind_of_order_is_decided_in_this_method": false, "net_moment_μB_per_formula_unit": 5.02, "dimensions_of_bonding": 3, "is_polar": false, "nearest_neighbours_Å": {"Mn–H": 1.6, "Eu–H": 2.38}, "neighbours": {"Eu": "13 H at 2.38 to 2.65 Å and 3 Mn (2 at 3.21 and 1 at 3.24 Å)", "Mn": "7 H at 1.60 to 1.80 Å, 2 Mn at 2.74 Å (Mn–Mn–Mn 105°) and 3 Eu (2 at 3.21 and 1 at 3.24 Å)", "H1": "1 Mn at 1.60 Å and 3 Eu (2 at 2.51 and 1 at 2.59 Å)", "H2": "2 Mn at 1.66 and 1.80 Å (105° apart) and 2 Eu at 2.44 and 2.47 Å", "H3": "1 Mn at 1.65 Å and 3 Eu (1 at 2.38, 1 at 2.44 and 1 at 2.65 Å)"}, "shortest_distances_of_other_pairs_Å": {"Eu–Eu": 3.95}, "lowest_mixture_of_other_formulas": [{"formula": "Eu2MnH6", "space_group": "Fm-3m", "share_of_atoms": 0.643, "formation_energy_eV_per_atom": -0.528, "structure_is_by_analogy": true}, {"formula": "MnH2", "space_group": "Fm-3m", "share_of_atoms": 0.214, "formation_energy_eV_per_atom": -0.042, "structure_is_by_analogy": true}, {"formula": "H2", "share_of_atoms": 0.143}], "energy_above_that_mixture_meV_per_atom": -15}, "structure": {"cell": {"a": 4.344, "b": 4.81, "c": 11.607}, "sites": [["Eu", "4c", 0.238, 0.25, 0.1015], ["Mn", "4c", 0.2083, 0.25, 0.8222], ["H", "4c", 0.4273, 0.25, 0.5891], ["H", "8d", 0.0101, 0.5329, 0.2534], ["H", "8d", 0.2028, 0.5097, 0.4175]], "relaxed_in": "r²SCAN", "before_relaxation": {"source": "a guess, made by putting other elements into another crystal's structure, and relaxing or resizing it with learned potentials", "space_group": "Pnma", "cell": {"a": 4.356, "b": 4.794, "c": 11.632}, "sites": [["Eu", "4c", 0.2367, 0.25, 0.0983], ["Mn", "4c", 0.2065, 0.25, 0.8217], ["H", "4c", 0.4213, 0.25, 0.5859], ["H", "8d", 0.0208, 0.5294, 0.2536], ["H", "8d", 0.2074, 0.5059, 0.4181]]}}, "notes_on_the_results": {"notes": ["Through its 13 H, Eu shares faces with 2 Eu and 3 Mn, edges with 6 Eu and 4 Mn, and corners with 2 Eu. Through its 7 H, Mn shares faces with 3 Eu, and edges with 4 Eu and 2 Mn.", "The formation energy is relative to distorted bcc Eu (antiferromagnetic in r²SCAN), antiferromagnetic δ-Mn (lower in r²SCAN than its usual form) and H₂ molecules.", "The relaxed crystal is itself among the listed phases, one built by analogy with a form of SrAlH₅.", "The magnetic order is undecided, since the lowest states are too close to rank with confidence.", "It has no gap, as the valence and conduction bands overlap, by at least 0.26 eV. r²SCAN puts europium's filled 4f states too high, which often closes a gap, and then makes its magnetic order unreliable. In that functional the crystal's electrons nearly fill whole bands, so the real one may well be a semiconductor."]}, "run_times": {"relaxation_and_ground_state": ["The learned potential PET-OMat, first guess at the structure, which DFT may not use (28 atoms): 11 s on 4 vCPUs (AMD EPYC).", "r²SCAN single point (28 atoms, 40 k-points, spin-polarised): 12 s on 4 vCPUs (AMD EPYC).", "r²SCAN single point, 63 runs (spin-polarised): from 9 s (28 atoms, 128 k-points, light settings) to 65 s (56 atoms, 64 k-points, light settings) on 16 vCPUs, summing to 21 min.", "r²SCAN relaxation, 5 runs (28 atoms, spin-polarised): from 33 s (180 k-points, 6 steps) to 1.9 min (180 k-points, 10 steps) on 16 vCPUs, summing to 5.7 min.", "r²SCAN single point with band energies, 3 runs (28 atoms, 336 k-points, spin-polarised): from 12 s (bands at 11 k-points) to 85 s (bands at 7 k-points) on 16 vCPUs, summing to 2.5 min.", "Together these used 7.9 vCPU-hours."]}}